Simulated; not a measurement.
{"title": "CH₂F₂ breaking the last Si–O back bond of (*O)SiF₃, on α-quartz SiO₂(0001) with 9.7 geminal silanols per nm² (after 1 HF)", "sort": "cleavage of the last back bond", "process": "chemical etching, by neutral molecules or atoms in a vacuum, with no ions, light or solvent", "equation": "(*O)SiF₃ + CH₂F₂(g) → *OCH₂F + SiF₄(g)", "notation": "A star marks an atom that is bound to the rest of the solid, a dot a dangling bond, and (g) one molecule or atom in the gas.", "surface": "α-quartz SiO₂(0001) with 9.7 geminal silanols per nm². On the reacting Si atom, F and F took the place of OH and OH. The surface had already been through (*O)₂SiF₂ + HF(g) → (*O)SiF₃ + *OH. Each earlier step gave the lowest such product that a search found, whatever its barrier.", "molecules": ["CH₂F₂, difluoromethane"], "series": [{"series": "A molecule breaks one of a surface atom's bonds (the proton's relay: none; the surface: α-quartz SiO₂(0001) with 9.7 geminal silanols per nm²; the site: 1; the bond: to *O (a back bond); the atom's end groups: F₃; the atom's bonds to the solid: 1; the earlier steps: 1 × HF)", "what_changes": "the etchant", "here": "CH₂F₂"}, {"series": "A molecule breaks one of a surface atom's bonds (the etchant: CH₂F₂; the proton's relay: none; the surface: α-quartz SiO₂(0001) with 9.7 geminal silanols per nm²; the site: 1; the atom's end groups at first: F₂; the kind of bond: one to the solid; the earlier steps' gas: HF)", "what_changes": "the number of earlier steps on that atom", "here": "1, (*O)SiF₃, bond to *O (a back bond)"}], "method": {"slab": "The slab was cut from the bulk crystal, with five planes of Si. Its lowest layers are held at the bulk's places, and their cut bonds are capped with OH. Its top was annealed with the learned potential PET-MAD-S 1.6, and r²SCAN+rVV10 then chose among several forms. For this record DFT relaxed all but the 56 held atoms of the slab's 147 (Si₃₅H₂₇O₈₂F₃), in a periodic cell of 12.88 by 12.88 Å at 120° (1.44 nm²) that is 22.5 Å high. The cell's sides and the held atoms' places were set beforehand, with our DFT code, another plane-wave PAW code.", "dft": "Plane-wave PAW DFT in VASP 6.6.1, with a cutoff of 500 eV, the Γ point alone, Gaussian smearing of 0.01 eV and a dipole correction. Each gas is one molecule in a box, at the same cutoff. The PAW datasets are VASP's C_GW_new, F_GW_new, H_GW, O_GW_new and Si, whose projectors are applied in real space on slabs. Structures were converged on r²SCAN+rVV10's own forces, to 0.03 eV/Å unless a doubt says otherwise, by our optimiser, in which a learned potential only chooses the next point. Each energy is then a single point from a fresh start, with its total moment held at a whole number. Where a closed shell on a slab had orbitals that polarise easily, or a narrow gap, a start with opposed moments was tried too, and a triplet if that won, if the gap was narrow or, in r²SCAN+rVV10, if one atom had filled and empty levels close together. A molecule with a small gap was tried at other total moments. Other methods began from r²SCAN+rVV10's moments, and on a slab kept an open shell's total. The lowest state is given, and that search can miss a lower one. The values in HSE06-D3(BJ), rev-vdW-DF2 and RPBE are such single points on r²SCAN+rVV10's structures, and not those methods' own minima or saddles. RPBE has no dispersion term, so can put a state that dispersion binds, as it does a large adsorbed molecule, far too high. Short launches in RPBE start each run, seed its spins, and print the charges of r²SCAN+rVV10's orbitals, which they then hold still. Their energies and forces, of which VASP can warn, aren't used. HSE06's exact exchange is on VASP's coarser grid (PRECFOCK = Fast), which by an estimate puts about 1% of such cases off by 0.02 to 0.05 eV, or over 10% of a small value.", "search": "Paths were searched with the potential PET-MAD (PET-MAD-S 1.6, learned from r²SCAN without spin), with D3(BJ) added. From 1 choice of reacting atoms it relaxed 240 poses with the bonds half made, tried to climb from 40 of them to saddles, and drove the bonds from 78 other starts, and found 0 paths. A path, or another reaction altogether, may exist. Beside those counts, a second search from 40 new starts, with another learned potential, offered DFT no further path. The lowest product was also sought by a second search, from new starts.", "zero_point_terms": "They are harmonic, from the vibrations of 11 atoms at and around the reacting bonds, with all the others held. DFT's are from central differences of 0.03 Å, which soften the turning of an X–H, so that a free H₂'s or HF's reads up to about 200i cm⁻¹. "}, "known_errors": ["Where 17 saddles from the same search were set against experiments, mostly for small molecules on silicon and metals, r²SCAN+rVV10's energy from the gas was off by 0.38 eV on average (70% of their mean size), and too low in 16. Against seven measured activation energies of eliminations from silanes, halodisilanes and germanes in the gas, r²SCAN+rVV10 with zero-point terms was off by 0.18 eV on average (8%), and missed our mark on the changes between like reactions (0.28 eV off, or about 100% of their mean size). On those molecules ωB97M-V (7%) and CCSD(T) (5%) met our marks. The highest step of one atom's removal didn't predict the measured activation energies of eight whole etches of Si and SiO₂, and missed our mark. Three of those, all by halogens or their atoms, had a stage for which no path to a stable product was found, and the other five were off by 0.8 eV on average (about 80%). These checks, and any counts of repeated searches, are from calculations in our DFT code, another code. The quickest 26 of 28 steps that were searched afresh in both codes had the same sort of outcome, though in one a search found only a part of the path. Their r²SCAN+rVV10 barriers and other energies differed by a mean 0.018 eV (under 2%), and by at most 0.05 eV but for two reaction energies (0.13 and 0.28 eV), whose searches probably found different products. The other 2 weren't compared.", "In a random 44 steps with a whole barrier, a harder search from another seed moved that by a mean 0.04 eV (3%), and lowered no highest saddle by over 0.05 eV, but in two it found only a barrier 0.3 or 0.5 eV (5 or 48%) higher. Of eight with a partial or stray path, it lowered one by 1.05 eV (75% of those barriers' mean). Of 11 with no barrier, it gave a saddle in one. ", "Energies are electronic ones, extrapolated to no smearing, with no zero-point, thermal or entropy terms and no spin–orbit coupling. They hold for this slab and coverage, and the slab's size wasn't varied for this case.", "A surface that earlier steps prepared may not be in its lowest form. "], "reacting_bonds": {"mechanism_searched": "The reacting Si atom gains F, and the O atom from which it parts gains CH₂F.", "where_the_product's_search_began": "directly", "bonds_to_form": ["Si85–F151", "O78–C148"], "bonds_to_break": ["F151–C148", "Si85–O78"]}, "outcome": "No path for this step was found, so the barrier is unknown. The search ended thus: “The search with the potential found no path.” The product is the lowest that a separate search with the potential found, relaxed by DFT.", "values": [{"quantity": "barrier", "definition": "No path was found.", "eV": null}, {"quantity": "reaction energy", "definition": "The energy of the products apart less that of the reactants apart. It's negative where the step releases energy.", "eV": {"r²SCAN+rVV10": 0.13, "HSE06-D3(BJ)": 0.16, "rev-vdW-DF2": 0.03, "RPBE": -0.33}, "agreement": "The slab's 3 methods with dispersion agree on the sign, and span 0.13 eV, or 100% of r²SCAN+rVV10's value. RPBE, without dispersion, has the opposite sign to r²SCAN+rVV10.", "zero_point_term_to_add_eV": {"r²SCAN+rVV10": 0.02}}], "states": {"about": "All of these are r²SCAN+rVV10's, unless a key names another method. An atom's number is its place in the cell, and a bonded neighbour is any atom within about 1.3 times the sum of the covalent radii, which at a saddle can be a mere contact. Stiff vibrations are the harmonic ones above 1300 cm⁻¹, of the atoms around the reacting bonds alone. A slab's gap and edges are those of the whole thin slab at its k-points, surface states and underside included, so they aren't the material's own. Where a molecule has no bound empty level, its LUMO is a state of its box. The dipole is the whole cell's, and is positive where its positive end is on top. Bader's charges are from VASP's smooth valence density, in basins that critic2 found, and in tests lay up to 0.23 e from those of our DFT code (about 6% of Si's, and 10% of H's). ", "in_order": [{"state": "the surface before the step", "is": "a minimum", "lengths_Å": {"Si85–O78": 1.58}, "bonded_neighbours_Å": {"O78": "Si85 1.58, Si66 1.62", "Si85": "F145 1.57, F146 1.58, F144 1.60, O78 1.58"}, "bader_charges_e": {"O78": -1.63, "Si85": 3.29}, "gap_eV": {"r²SCAN+rVV10": 6.26, "HSE06-D3(BJ)": 7.45}, "band_edges_from_the_vacuum_eV": {"r²SCAN+rVV10": {"highest_filled": -8.18, "lowest_empty": -1.93}, "HSE06-D3(BJ)": {"highest_filled": -9.12, "lowest_empty": -1.67}}, "dipole_e_Å": -0.07, "angles_deg": {"Si85–O78–Si66": 161}}, {"state": "the arriving gas", "is": "a molecule of CH₂F₂", "lengths_Å": {"F151–C148": 1.36}, "stiff_vibrations_per_cm": [1437, 1518, 3028, 3103], "bonded_neighbours_Å": {"C148": "H149 1.09, H150 1.09, F151 1.36, F152 1.36", "F151": "C148 1.36"}, "bader_charges_e": {"C148": 1.16, "F151": -0.67}, "homo_lumo_gap_eV": {"r²SCAN+rVV10": 8.4, "HSE06-D3(BJ)": 9.16}}, {"state": "the surface after the step", "is": "a minimum", "lengths_Å": {"O78–C148": 1.37}, "stiff_vibrations_per_cm": [1420, 1520, 3058, 3137], "bonded_neighbours_Å": {"O78": "C148 1.37, Si66 1.64", "C148": "H149 1.09, H150 1.09, O78 1.37, F152 1.42"}, "bader_charges_e": {"O78": -1.4, "C148": 1.08}, "gap_eV": {"r²SCAN+rVV10": 6.29, "HSE06-D3(BJ)": 7.47}, "band_edges_from_the_vacuum_eV": {"r²SCAN+rVV10": {"highest_filled": -8.03, "lowest_empty": -1.74}, "HSE06-D3(BJ)": {"highest_filled": -8.96, "lowest_empty": -1.5}}, "dipole_e_Å": 0.09}, {"state": "the leaving gas", "is": "a molecule of SiF₄", "lengths_Å": {"Si85–F151": 1.56}, "bonded_neighbours_Å": {"Si85": "F146 1.56, F145 1.56, F144 1.56, F151 1.56", "F151": "Si85 1.56"}, "bader_charges_e": {"Si85": 3.3, "F151": -0.82}, "homo_lumo_gap_eV": {"r²SCAN+rVV10": 10.5, "HSE06-D3(BJ)": 11.51}}]}, "structures": {"about": "Positions in Å of the reacting groups and the atoms that hold them, with the vacuum along +z. The minima and saddles are r²SCAN+rVV10's. The slab is periodic in its plane, so two bonded atoms may be printed a cell apart.", "the surface before the step": "Si66 4.15 0.95 12.48; O78 3.81 -0.02 13.74; Si85 3.01 -0.80 14.86; F144 3.99 -0.86 16.12; F145 2.75 -2.31 14.56; F146 1.77 -0.02 15.46", "the surface after the step": "Si66 4.16 0.89 12.48; O78 3.90 -0.31 13.56; C148 3.23 -0.25 14.75; H149 2.44 0.50 14.77; H150 2.86 -1.25 15.01; F152 4.14 0.11 15.77"}, "run_times": ["r²SCAN+rVV10 relaxation in VASP, with the learned potential PET-MAD choosing the steps (145 atoms): 900 s on 16 vCPUs (AMD EPYC).", "r²SCAN+rVV10 single point in VASP, after a rough start in RPBE, 10 runs (145 to 147 atoms): 269 to 443 s each on 32 vCPUs (AMD EPYC, Intel Xeon).", "search for the lowest product with the learned potential PET-MAD and D3(BJ), 2 runs (147 to 152 atoms): 601 to 991 s each on 16 vCPUs (AMD EPYC).", "r²SCAN+rVV10 relaxation in VASP, with the learned potential PET-MAD choosing the steps, 9 runs (145 to 147 atoms): 395 to 869 s each on 32 vCPUs (AMD EPYC, Intel Xeon).", "r²SCAN+rVV10 relaxation of a molecule in VASP, with the learned potential PET-MAD choosing the steps, 4 runs (2 to 5 atoms): 112 to 204 s each on 8 vCPUs (AMD EPYC).", "r²SCAN+rVV10 single point of a molecule in VASP, after a rough start in RPBE, 4 runs (2 to 5 atoms): 82 to 123 s each on 8 vCPUs (AMD EPYC, Intel Xeon).", "relaxations with the learned potential PET-MAD and D3(BJ) (147 atoms): 961 s on 8 vCPUs (AMD EPYC).", "search for the step's paths with the learned potential PET-MAD and D3(BJ), 2 runs (152 atoms): 11,412 to 36,348 s each on 16 vCPUs (AMD EPYC, Intel Xeon).", "starts for a second search with the learned potential PET-MAD and D3(BJ), 2 runs (152 atoms): 462 to 1,042 s each on 8 vCPUs (AMD EPYC).", "searches for saddles and their ends with a learned potential, and not DFT, 2 runs (152 atoms): 350 to 374 s each on one shared H100.", "first guesses at the step's saddles with the learned potential PET-MAD and D3(BJ) (152 atoms): 505 s on 16 vCPUs (AMD EPYC).", "relaxations with a learned potential, and not DFT (147 atoms): 23 s on one shared H100.", "checks of the proposed structures with the learned potential PET-MAD and D3(BJ) (152 atoms): 56 s on 8 vCPUs (AMD EPYC).", "rev-vdW-DF2 single point of a molecule in VASP, after a rough start in RPBE, 2 runs (5 atoms): 32 to 37 s each on 8 vCPUs (AMD EPYC).", "RPBE single point of a molecule in VASP, after a rough start in RPBE, 2 runs (5 atoms): 15 to 20 s each on 8 vCPUs (AMD EPYC).", "HSE06-D3(BJ) single point of a molecule in VASP, after a rough start in RPBE, 2 runs (5 atoms): 27 to 31 s each on 8 vCPUs (AMD EPYC).", "rev-vdW-DF2 single point in VASP, after a rough start in RPBE, 2 runs (147 atoms): 240 to 311 s each on 16 vCPUs (AMD EPYC, Intel Xeon).", "RPBE single point in VASP, after a rough start in RPBE, 2 runs (147 atoms): 204 to 297 s each on 16 vCPUs (AMD EPYC, Intel Xeon).", "HSE06-D3(BJ) single point in VASP, after a rough start in RPBE, 2 runs (147 atoms): 617 to 697 s each on 32 vCPUs (AMD EPYC).", "r²SCAN+rVV10 force constants by finite differences in VASP, 2 runs (147 atoms): 2,568 to 3,995 s each on 32 vCPUs (Intel Xeon).", "r²SCAN+rVV10 force constants by finite differences in VASP, 2 runs (5 atoms): 644 to 788 s each on 8 vCPUs (AMD EPYC)."]}